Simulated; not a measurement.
{"material": "amorphous Ge₁₃Te₅₂S₃₅", "nominal_atomic_percent": {"Ge": 13.0, "S": 35.0, "Te": 52.0}, "how_its_cells_were_made": "A learned potential (a NEP) cooled 6 melts of about 100 atoms (starting temperature 1200 K) at 0.7 K/ps, under 0.3 GPa, and another, PET-MAD, annealed them. VASP, in r²SCAN+rVV10 without spin, then relaxed each glass's atoms and volume at 0 K. The melts were cooled under a load, which was chosen to bring six trial glasses near their measured densities. So fast a quench leaves more disorder than a real glass has, and the composition may really crystallise or unmix.", "cell": "Number 3 of 6. One cell's values scatter about the glass's.", "atoms_in_the_cell": {"Ge": 13, "S": 35, "Te": 52}, "structure": {"method": "A learned potential's quench, last relaxed in r²SCAN+rVV10 by our DFT code.", "cubic_cell_side_angstrom": 14.804, "positions_angstrom": {"Ge": [[14.07, 2.97, 8.29], [0.81, 6.85, 12.22], [2.75, 9.84, 1.08], [14.17, 6.18, 9.06], [9.75, 6.25, 5.64], [12.8, 10.29, 7.14], [0.07, 9.7, 2.28], [12.46, 9.36, 3.89], [11.11, 4.88, 8.31], [9.63, 9.98, 5.65], [0.36, 12.23, 8.78], [14.41, 9.32, 10.06], [0.23, 0.29, 8.81]], "S": [[12.45, 10.12, 9.34], [9.22, 13.38, 9.25], [8.97, 4.86, 8.72], [3.76, 12.61, 5.05], [11.6, 5.12, 6.17], [1.94, 13.9, 13.15], [4.29, 11.45, 1.16], [11.39, 14.59, 14.4], [3.67, 8.23, 14.67], [11.06, 11.52, 6.5], [13.74, 11.16, 3.52], [0.75, 10.49, 0.31], [10.59, 13.09, 2.82], [0.58, 6.12, 14.24], [2.07, 9.12, 3.09], [12.0, 2.97, 9.1], [14.38, 1.25, 6.91], [1.14, 10.9, 10.36], [0.45, 8.02, 8.47], [14.68, 4.85, 7.34], [9.46, 8.13, 6.88], [14.02, 8.42, 12.02], [10.23, 6.18, 3.47], [2.79, 7.54, 11.36], [0.43, 5.19, 10.73], [1.95, 13.76, 8.41], [13.57, 13.59, 9.56], [13.33, 8.07, 2.28], [10.31, 9.68, 3.54], [12.01, 6.54, 9.5], [14.74, 11.36, 6.79], [9.46, 2.35, 14.27], [0.5, 2.14, 9.99], [12.96, 8.45, 5.87], [12.5, 12.93, 14.8]], "Te": [[6.64, 1.64, 8.43], [3.65, 4.8, 14.79], [6.53, 10.22, 9.33], [6.88, 7.69, 12.98], [7.99, 9.87, 14.51], [11.57, 0.95, 5.01], [0.65, 2.66, 14.25], [2.63, 4.87, 3.91], [6.33, 4.08, 14.54], [2.92, 1.4, 1.41], [6.5, 2.86, 2.19], [9.61, 14.65, 1.47], [4.43, 9.31, 7.87], [5.37, 4.77, 11.06], [14.67, 0.23, 13.12], [10.87, 11.16, 0.46], [4.25, 2.9, 5.04], [3.19, 3.07, 7.58], [3.99, 5.64, 8.07], [1.71, 13.75, 1.75], [6.52, 2.26, 11.15], [6.44, 5.37, 3.68], [10.18, 13.56, 11.46], [5.48, 0.28, 0.63], [6.19, 10.03, 1.83], [4.64, 12.98, 10.51], [4.92, 14.05, 6.57], [9.24, 0.84, 8.4], [8.22, 7.05, 2.44], [11.8, 3.62, 1.13], [9.89, 2.2, 3.32], [9.26, 5.7, 12.65], [5.65, 9.0, 5.37], [0.43, 2.36, 3.64], [3.44, 9.48, 12.6], [10.71, 2.99, 12.36], [6.44, 13.59, 2.78], [10.82, 9.75, 12.78], [13.49, 0.25, 3.15], [7.77, 4.76, 6.36], [1.62, 13.69, 4.48], [13.12, 4.34, 13.43], [2.84, 6.88, 5.81], [7.87, 8.08, 10.43], [7.35, 11.19, 5.53], [11.03, 7.24, 14.04], [6.99, 0.41, 4.91], [2.98, 3.69, 12.38], [13.77, 4.59, 2.78], [7.92, 14.22, 12.92], [3.74, 0.39, 11.88], [6.36, 12.02, 12.47]]}}, "density": {"method": "The volume that VASP's r²SCAN+rVV10 gave after the learned potential's quench.", "known_error": "It was about 4% under the measured density in 32 chalcogenide glasses and films.", "g_per_cm3": 4.45}, "thermal_conductivity": {"method": "Calculated by the harmonic theory of Allen and Feldman, in r²SCAN+rVV10 without spin, by our plane-wave PAW DFT code. That relaxed the cell's atoms again at its volume, to 0.003 eV/Å, and found its force constants by perturbation theory, at 300 eV and Γ. They were interpolated to 4×4×4 wavevectors, with the long-ranged forces of the Born charges. A mode's diffusivity sums its couplings to the others by the heat flux, and we gave that sum's delta function a Gaussian's standard deviation of 0.39 meV, which is four spacings of the lower half of the modes. The modes have Bose–Einstein statistics, and the structure is frozen at every temperature. Anharmonicity, the long free paths of sound waves, any electrons' heat and a film's interfaces are left out.", "known_error": "It usually reads low, and it failed its check on changes. For about 35 chalcogenide glasses and films at room temperature, it gave a median of about 0.75 of the measured value, and 0.6 to 1.15 for eight in ten. Most bulk selenides read about 0.7, as did Ge₂Sb₂Te₅, the best-measured film, while one laboratory's films and two Te-rich glasses mostly read high. It followed the changes among bulk Ge–Ga–Se glasses, but among like tellurides it did worse than assuming none. Other temperatures are unchecked, and many such glasses soften or crystallise below 600 K.", "cautions": ["Some of these results are doubtful; see the notes after them."], "at_300_k_w_per_m_k": 0.142, "along_x_y_and_z_at_300_k_w_per_m_k": [0.131, 0.178, 0.116], "by_temperature_w_per_m_k": {"100 K": 0.127, "150 K": 0.135, "200 K": 0.138, "250 K": 0.14, "300 K": 0.142, "400 K": 0.143, "500 K": 0.144, "600 K": 0.144}, "notes_on_the_results": {"cautions": ["In this cell, some interpolated modes away from Γ are imaginary, and are left out."]}}, "dielectric_response": {"method": "Perturbation theory in r²SCAN+rVV10 by our DFT code, on one shifted k-point, with the ions' part from the harmonic modes at Γ. One soft mode can dominate that part in a cell.", "known_error": "These weren't checked against measurements, and defect levels in a quenched cell's gap can inflate them. In 99 chalcogenide cells the electronic constant was a median 6% above that of a method in VASP, and the static one 9%. In this cell, the program warned that the k-points may be too few for this response.", "electronic_dielectric_constant": 10.3, "static_dielectric_constant": 23.1, "mean_born_charges_e": {"Ge": 2.8, "S": -1.46, "Te": 0.28}}, "run_times": ["r²SCAN+rVV10 relaxation, perturbation theory with a field and Allen–Feldman sums in our DFT code (100 atoms): 1,020 s on 16 vCPUs (AMD EPYC)."]}